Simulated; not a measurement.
{"formula": "SrRhIrSi2", "space_group": "I-4m2", "property": "Bader charges", "method": {"name": "r²SCAN, with Bader's analysis of the density", "program": "our DFT code", "known_error": "In our tests on over 100 crystals, our DFT code's and VASP's mean charges of an element differed by 0.01 e in the median, and by about 0.3 e at most, in perchlorates, where our DFT code's match a calculation with all the electrons."}, "notes": ["A Bader charge is not an oxidation state: in a salt it's usually smaller, and in an alloy it also counts how the atoms share the space.", "Our own script averages the atoms' charges, and gives any maximum of the density on a bond between two like atoms of a non-metal or metalloid to those atoms.", "Electrons between the atoms, as in an electride, count as an atom's unless the density has a maximum there.", "The values leave out spin–orbit coupling."], "structure": {"cell": {"a": 4.122, "c": 10.535}, "sites": [["Sr", "2a", 0, 0, 0], ["Rh", "2c", 0, 0.5, 0.25], ["Ir", "2d", 0, 0.5, 0.75], ["Si", "4e", 0, 0, 0.3648]], "relaxed_in": "r²SCAN", "starting_structure": "a calculated one from the Open Quantum Materials Database"}, "values": {"mean_charges_e": {"Sr": 1.39, "Rh": -0.88, "Ir": -1.62, "Si": 0.56}, "mean_basin_volumes_Å3": {"Sr": 16.9, "Rh": 19.4, "Ir": 23.4, "Si": 14.9}}, "ground_state": {"method": "r²SCAN", "program": "our DFT code", "energy_above_hull_meV_per_atom": 0, "magnetic_order": "none"}, "run_times": {"this_property": ["Our DFT code, r²SCAN single point with Bader charges (5 atoms, 972 k-points): 27 s on 4 vCPUs (AMD EPYC)."]}}